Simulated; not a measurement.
{"formula": "Ca2YAu3", "space_group": "Cmmm", "property": "Mössbauer parameters", "of": {"nucleus": "197Au"}, "method": {"name": "r²SCAN", "program": "dft", "known_error": "Those of linear gold(I) were 11 to 38% too small, and those of square-planar gold(III) up to 1.9 mm/s off, most of all where the measured one is near zero."}, "notes": ["Spin–orbit coupling is left out, which can move the gradients at and beside Au. In our tests it moved some heavy elements' by next to nothing, and Bi's in Bi₂Se₃ by over half.", "Where the asymmetry is near 1, the signs and Vzz's axis say little.", "The line was fitted to shifts from −1.47 to +2.45 mm/s, so one outside that range may be further off."], "caution": "Some of these results are doubtful; see the notes after them.", "values": {"sites": {"Au1": {"isomer_shift_mm_per_s": null, "quadrupole_splitting_mm_per_s": -0.87, "Vzz_1e21_V_per_m2": -8.23, "asymmetry": 0.09, "Vzz_axis": "along a"}, "Au2": {"isomer_shift_mm_per_s": null, "quadrupole_splitting_mm_per_s": 0.35, "Vzz_1e21_V_per_m2": 2.92, "asymmetry": 0.97, "Vzz_axis": "along a"}}}, "structure": {"cell": {"a": 5.075, "b": 15.42, "c": 3.57}, "sites": [["Ca", "4i", 0, 0.3311, 0], ["Y", "2a", 0, 0, 0], ["Au", "2c", 0.5, 0, 0.5], ["Au", "4j", 0, 0.1569, 0.5]], "relaxed_in": "r²SCAN", "starting_structure": "a calculated one from the Alexandria database"}, "ground_state": {"method": "r²SCAN", "program": "dft", "energy_above_hull_meV_per_atom": 29, "magnetic_order": "none"}, "notes_on_the_results": {"notes": ["The parameters are for atoms at rest. Velocities are for the γ ray of 77.3 keV. The splitting has the sign of eQVzz, for the ground level's tabulated quadrupole moment Q of +547 mb (Stone, IAEA, INDC(NDS)-0833, 2021). A site's number counts its element's sites in the structure's order.", "At Au1 the isomer shift comes out as +5.84 mm/s.", "At Au2 the isomer shift comes out as +6.59 mm/s.", "At Au2, a coarser mesh of k-points changes the quadrupole splitting by 0.03 mm/s.", "By Löwdin's projections in the DFT code, Au1's d orbitals hold 9.65 electrons, and dxy + dx²−y² − (dxz + dyz)/2 − dz² is +0.03, with z along the axis of Vzz; Au2's d orbitals hold 9.67 electrons, and dxy + dx²−y² − (dxz + dyz)/2 − dz² is −0.02, with z along the axis of Vzz. These counts move charge from anions to cations, so they compare only between sites with like neighbours, and to about 0.03 electron. A positive imbalance makes Vzz more positive, but uneven p orbitals, which aren't counted, often outweigh it.", "The isomer shift is against a source in Pt, from the density at the nucleus by a straight line that is fitted to the measured shifts of 12 sites. It misses those by nearly a fifth of their range, so the shift isn't given as a value."]}, "run_times": {"this_property": ["r²SCAN single point with electric field gradients (6 atoms, 2,880 k-points): 2.8 min on 4 vCPUs (Intel Xeon).", "r²SCAN single point with electric field gradients on a coarser k-mesh as a check (6 atoms, 1,296 k-points): 40 s on 4 vCPUs (Intel Xeon).", "r²SCAN single point (6 atoms, 640 k-points): 28 s on 4 vCPUs (AMD EPYC).", "Together these used 16 vCPU-minutes."]}}